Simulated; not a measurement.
{"formula": "Pt2ZrGa", "space_group": "Cmcm", "property": "plasma frequency and Fermi velocity", "method": {"name": "r²SCAN", "program": "The DFT code and BoltzTraP2 26.3.1", "known_error": "In our tests on 28 metals, its plasma frequencies missed the measured ones by 13% in the median and were mostly too high, most of all in the magnets Fe and FeSn, at 1.7 and 2.6 times the measured."}, "notes": ["BoltzTraP2 interpolated the bands from 283 irreducible k-points. The sums over the Fermi surface are at 300 K, without spin–orbit coupling. The plasma frequency is Drude's, unscreened. All electrons are taken to have one mean free path λ, which isn't calculated. Correlations that make electrons heavier are left out."], "structure": {"cell": {"a": 3.653, "b": 10.254, "c": 7.146}, "sites": [["Pt", "8f", 0, 0.1296, 0.0492], ["Zr", "4c", 0, 0.4543, 0.25], ["Ga", "4c", 0, 0.7358, 0.25]], "relaxed_in": "r²SCAN", "starting_structure": "a calculated one from the Alexandria database"}, "values": {"plasma_frequency_eV": 3.73, "rms_fermi_velocity_1e5_m_per_s": 5.9, "resistivity_times_mean_free_path_1e-16_ohm_m2": 22.5, "lowest_plasma_frequency_eV": 2.02, "highest_plasma_frequency_eV": 5.35, "resistivity_times_mean_free_path_along_best_axis_1e-16_ohm_m2": 12.0, "resistivity_times_mean_free_path_along_worst_axis_1e-16_ohm_m2": 69.8}, "ground_state": {"method": "r²SCAN", "program": "dft", "energy_above_hull_meV_per_atom": 34, "magnetic_order": "none"}, "notes_on_the_results": {"notes": ["The plasma frequency is 5.35 eV along a, 3.02 along c and 2.02 along b, with a root mean square of 3.73. On their own k-mesh, these sums have 0.26 states per eV and atom at the Fermi level.", "The resistivity times λ is 12.0 × 10⁻¹⁶ Ω m² along a, 27.8 along c and 69.8 along b, with a harmonic mean of 22.5.", "The remaining notes are on the crystal's structure and ground state.", "The crystal lies 34 meV per atom above another structure of this formula, one from our own calculations in space group P6_3/mmc."]}, "run_times": {"this_property": ["r²SCAN single point with band energies (8 atoms, 384 k-points, bands at 102 k-points): 24 s on 4 vCPUs (AMD EPYC).", "r²SCAN single point with band energies, 2 runs (8 atoms, 384 k-points): 12 s (bands at 283 k-points) and 13 s (bands at 320 k-points) on 16 vCPUs (AMD EPYC).", "BoltzTraP2, band interpolation and Boltzmann transport, 2 runs (8 atoms, 5 bands): 5 s (102 irreducible k-points) and 5 s (283 irreducible k-points) on 4 vCPUs (AMD EPYC).", "Together these used 8.9 vCPU-minutes."]}}